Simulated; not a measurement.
{"material": "ZrIr₂ on 6H-SiC(0001)", "family": "contacts to silicon carbide", "design": {"semiconductor": "6H-SiC", "face": "(0001)", "contact": "ZrIr2"}, "name": "ZrIr₂ on 6H-SiC(0001)", "semiconductor": "6H-SiC", "semiconductor_face": "(0001)", "contact": "ZrIr2", "contact_structure": "relaxed from COD 1522490", "contact_space_group": "Fd-3m", "spin": "none, so any magnetic order is left out", "terminating_element": null, "segregated_element": null, "method": "Periodic cells of alternating semiconductor and contact, each with two interfaces and its own orientation of the contact, which takes the strain. The learned potential PET-MAD chose each cell's endings and arrangement. Our DFT code then relaxed all but the semiconductor's middle in r²SCAN (PAW, 480 eV). A barrier joins r²SCAN's Fermi level to the bulk's HSE06 band edges through the electrostatic potential in that middle, with spin–orbit coupling in the valence edge. It is the named face's, and the interface energy is the mean of that face's and the opposite one's. The interface energy is against the bulk semiconductor and the strained contact, whose strain energy is the learned potential's, at the chemical potentials given, which are in the middle of any range that is left free, and against the pure element for any added atoms. That with no reservoir has each cell at the potentials that favour it least, of those that the two crystals allow. A relaxation has settled once its forces are under 0.12 eV/Å and the next step promises under 0.03 eV, or once they are under 0.35 eV/Å and two steps have gained under 0.03 eV.", "check_against_measurements": {"summary": "This method failed its comparison with measurements on such contacts. Against 8 published barriers of cleanly laid or reacted contacts on bare 6H-SiC, it was 0.39 eV off (root mean square), and 0.18 eV too high on average. Seven more, on oxygen-covered 3C-SiC, were 0.71 eV too low. Over all 15, the difference between two contacts was 0.51 eV off, which is worse than the 0.41 eV of predicting none, and had the right sign in only 12 of 23 pairs that differ by 0.2 eV or more. Most compounds, and interface energies, are unchecked. The calculated gaps are 0.11 to 0.14 eV under the measured ones in Hara's thesis (Kyoto University). So these values are this method's, and aren't known to be a real contact's.", "properties": {}}, "notes": ["with one cell, the barrier is that of the arrangement found, and another search could give a different one", "on this polar face the barrier is rough, as the potential's slope in the semiconductor's middle is followed in a straight line to the face", "every interface is clean and at 0 K; the search lets the outer 3 to 4 Å of each crystal mix, which for a reactive metal can take up most or all of the contact, as that may be only 11 Å thick", "the search is short and can miss the lowest arrangement, and the barriers have no image lowering or band bending", "the k-mesh is shifted to leave out the zone's centre, so states at a band's very edge aren't sampled; a negative barrier means that the Fermi level lies in the band, and its size is rough", "VASP supplied the band edges' small steps from the k-mesh to the true extrema, and the spin–orbit shift", "the search could add or remove outer atoms, so the element that meets the contact needn't be the one that usually ends this face"], "electron_barrier_eV": 1.43, "hole_barrier_eV": 1.48, "hse06_band_gap_eV": 2.91, "interface_energy_J_per_m2": 1.22, "interface_energy_with_no_reservoir_J_per_m2": 1.64, "values_are": "means over the cells", "cells_without_a_result": 0, "barrier_standard_error_eV": 0.27, "barrier_standard_error_is": "from the 0.27 eV by which such a contact's cells usually scatter", "chemical_potentials_against_the_elements_eV": {"Si": -0.36, "C": -0.36, "Zr": -1.12, "Ir": -0.56}, "cells": [{"contact_face": "(111)", "contact_strains_percent": [2.1, 2.1], "area_angstrom2": 24.6, "formula": "C23Ir11Si25Zr6", "electron_barrier_eV": 1.43, "hole_barrier_eV": 1.48, "interface_energy_J_per_m2": 1.22, "rough_electron_barrier_at_the_opposite_face_eV": 1.52, "k_mesh": [6, 6, 1], "largest_force_eV_per_angstrom": 0.031, "relaxation_settled": true, "thickest_mixed_layer_angstrom": 0.0, "contact_atoms": 17, "contact_atoms_over_3.6_angstrom_from_the_semiconductors": 9, "structure_from_the_learned_potential": {"lattice_angstrom": [[0.0, 5.329, 0.0], [-4.615, -2.664, 0.0], [-1.997, -2.212, 32.602]], "species": ["Zr", "Ir", "Ir", "Ir", "Zr", "Si", "Si", "C", "C", "C", "Si", "Si", "Si", "C", "C", "C", "Si", "Si", "Si", "C", "C", "C", "Si", "Si", "Si", "C", "C", "C", "Si", "Si", "Si", "C", "C", "C", "Si", "Si", "Si", "C", "C", "C", "Si", "Si", "Si", "C", "C", "C", "Si", "Si", "Si", "C", "C", "Si", "Si", "Zr", "Ir", "Ir", "Ir", "Zr", "Ir", "Zr", "Ir", "Ir", "Ir", "Zr", "Ir"], "cartesian_positions_angstrom": [[-3.006, 1.729, -13.306], [-0.882, 3.103, -11.908], [-3.1, -0.718, -11.394], [-0.694, 0.452, -11.335], [-3.069, 1.82, -10.196], [-1.438, 4.259, -9.716], [-0.125, 2.033, -9.708], [-3.076, 1.776, -7.89], [-4.616, -0.883, -7.855], [-1.54, 4.433, -7.848], [-4.594, 2.654, -7.254], [-3.075, 0.024, -7.25], [-1.564, 2.65, -7.224], [-3.077, -0.0, -5.349], [-0.001, 0.001, -5.351], [-1.54, 2.663, -5.336], [0.001, 1.776, -4.72], [-1.538, 4.442, -4.72], [-3.079, 1.775, -4.72], [0.0, 1.776, -2.831], [-1.538, 4.441, -2.831], [-3.077, 1.776, -2.831], [-1.538, 0.888, -2.204], [-3.077, -1.776, -2.204], [0.0, 3.553, -2.204], [-1.538, 0.888, -0.317], [-3.077, -1.776, -0.317], [0.0, 3.553, -0.317], [-3.077, 0.0, 0.314], [0.0, 0.0, 0.314], [-1.538, 2.664, 0.314], [-3.077, 0.0, 2.206], [0.0, 0.0, 2.206], [-1.538, 2.664, 2.206], [-1.538, 0.888, 2.831], [-3.077, -1.776, 2.831], [0.0, 3.553, 2.831], [-1.539, 0.887, 4.717], [-3.077, -1.775, 4.719], [0.0, 3.556, 4.719], [-0.006, 1.78, 5.346], [-1.54, 4.436, 5.354], [-3.071, 1.78, 5.348], [-3.072, 1.778, 7.227], [-4.618, -0.889, 7.223], [-1.543, -0.879, 7.244], [-1.536, 2.667, 7.899], [-4.606, 2.666, 7.867], [-3.09, 0.009, 7.876], [-4.535, 2.71, 9.698], [-3.193, 0.066, 9.715], [-4.508, -0.953, 10.502], [-3.259, 1.711, 10.596], [-1.575, -0.733, 11.04], [-1.506, 1.954, 12.215], [-3.686, -1.847, 12.683], [-3.978, 0.854, 12.851], [-1.719, -0.534, 14.199], [-0.398, 1.87, 14.67], [-3.283, 2.122, 15.226], [-1.229, 3.493, 16.582], [-3.391, -0.232, 16.767], [-0.94, 0.82, 17.014], [-3.45, 2.174, 18.372], [-1.87, -0.81, 18.917]]}, "structure_relaxed_in_r2scan": {"lattice_angstrom": [[0.0, 5.329, 0.0], [-4.615, -2.664, 0.0], [-2.053, -2.144, 32.595]], "species": ["Zr", "Ir", "Ir", "Ir", "Zr", "Si", "Si", "C", "C", "C", "Si", "Si", "Si", "C", "C", "C", "Si", "Si", "Si", "C", "C", "C", "Si", "Si", "Si", "C", "C", "C", "Si", "Si", "Si", "C", "C", "C", "Si", "Si", "Si", "C", "C", "C", "Si", "Si", "Si", "C", "C", "C", "Si", "Si", "Si", "C", "C", "Si", "Si", "Zr", "Ir", "Ir", "Ir", "Zr", "Ir", "Zr", "Ir", "Ir", "Ir", "Zr", "Ir"], "cartesian_positions_angstrom": [[-2.982, 1.666, -13.271], [-0.894, 3.103, -11.95], [-3.11, -0.719, -11.398], [-0.713, 0.446, -11.354], [-3.068, 1.821, -10.186], [-1.445, 4.239, -9.708], [-0.134, 2.0, -9.697], [-3.077, 1.779, -7.902], [-4.62, -0.88, -7.844], [-1.542, 4.434, -7.842], [-4.6, 2.656, -7.255], [-3.078, 0.023, -7.251], [-1.563, 2.654, -7.221], [-3.076, 0.003, -5.348], [0.002, 0.002, -5.351], [-1.541, 2.664, -5.333], [0.001, 1.776, -4.721], [-1.538, 4.444, -4.721], [-3.079, 1.777, -4.717], [0.0, 1.776, -2.831], [-1.538, 4.441, -2.831], [-3.077, 1.776, -2.831], [-1.538, 0.888, -2.204], [-3.077, -1.776, -2.204], [0.0, 3.553, -2.204], [-1.538, 0.888, -0.317], [-3.077, -1.776, -0.317], [0.0, 3.553, -0.317], [-3.077, 0.0, 0.314], [0.0, 0.0, 0.314], [-1.538, 2.664, 0.314], [-3.077, 0.0, 2.206], [0.0, 0.0, 2.206], [-1.538, 2.664, 2.206], [-1.538, 0.888, 2.831], [-3.077, -1.776, 2.831], [0.0, 3.553, 2.831], [-1.543, 0.886, 4.717], [-3.081, -1.777, 4.72], [-0.005, 3.553, 4.722], [-0.01, 1.777, 5.344], [-1.545, 4.438, 5.35], [-3.076, 1.777, 5.345], [-3.083, 1.774, 7.232], [-4.621, -0.893, 7.231], [-1.55, -0.88, 7.251], [-1.545, 2.664, 7.864], [-4.617, 2.661, 7.866], [-3.096, 0.006, 7.871], [-4.556, 2.712, 9.711], [-3.216, 0.079, 9.719], [-4.553, -0.924, 10.485], [-3.238, 1.748, 10.574], [-1.609, -0.681, 11.041], [-1.499, 2.08, 12.201], [-3.783, -1.896, 12.681], [-3.894, 0.83, 12.853], [-1.714, -0.569, 14.236], [-0.477, 1.901, 14.644], [-3.243, 2.095, 15.25], [-0.799, 3.612, 16.679], [-3.255, -0.587, 16.592], [-1.101, 0.95, 17.01], [-3.421, 2.2, 18.386], [-1.909, -0.816, 18.879]]}}], "notes_on_the_results": {"notes": ["the search could add or remove atoms at the chemical potentials given, as if from a reservoir, and the interface energy includes what that gained; had the two crystals been their only source, with pure elements left over, the same cells would give 1.64 J/m², or less if those elements reacted in turn"]}, "run_times": ["structure search with the learned potential PET-MAD (65 atoms): 425 s on 16 vCPUs (AMD EPYC).", "r²SCAN relaxation in our DFT code (65 atoms): 177 s on 16 vCPUs (Intel Xeon).", "r²SCAN single point in our DFT code (65 atoms): 164 s on 16 vCPUs (Intel Xeon)."]}